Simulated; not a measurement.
{"formula": "Mg5CdO6", "space_group": "C2/m", "property": "point defect", "of": {"defect": "O vacancy", "site": ["O", "8j", 0.2373, 0.1761, 0.2434]}, "method": {"name": "DD-RSH-CAM supercell at one k-point, with the atoms held where r²SCAN left them after a search in PBEsol, and corrected for its size", "program": "VASP 6.6.1, with our DFT code for the band gap and the permittivities, and pydefect 0.10.1 for the correction", "known_error": "Seven anion vacancies' levels were 0.2 eV from measured ones on average."}, "notes": ["In our tests on nine oxides of Zn, Cd or main-group metals, DD-RSH-CAM's gap was always wider than the measured one, by 0.7 eV on average. So this gap may be too wide, and levels may lie nearer one edge or both than is given.", "The remaining notes are on the crystal's structure and ground state.", "The gap in r²SCAN is typically 20 to 30% too narrow, by our tests."], "caution": "Some of these results are doubtful; see the notes after them.", "structure": {"cell": {"a": 5.284, "b": 9.145, "c": 5.275, "beta": 109.63}, "sites": [["Mg", "2a", 0, 0, 0], ["Mg", "4g", 0, 0.3331, 0], ["Mg", "4h", 0, 0.1675, 0.5], ["Cd", "2d", 0, 0.5, 0.5], ["O", "4i", 0.2371, 0, 0.7657], ["O", "8j", 0.2373, 0.1761, 0.2434]], "relaxed_in": "r²SCAN", "starting_structure": "a calculated one from the Alexandria database"}, "values": {"host_band_gap_eV": 6.24, "stable_charges": [2, 1, 0], "further_charges_may_be_stable": true, "transition_levels": [{"charges": "+2/+1", "above_valence_band_eV": 3.37, "below_conduction_band_eV": 2.87}, {"charges": "+1/0", "above_valence_band_eV": 3.9, "below_conduction_band_eV": 2.34}]}, "ground_state": {"method": "r²SCAN", "program": "our DFT code", "energy_above_hull_meV_per_atom": 55, "magnetic_order": "none"}, "notes_on_the_results": {"notes": ["Charges from +2 to 0 were calculated, in a supercell of 96 atoms whose images lie 10.6 Å apart. There, at one mean-value k-point, away from Γ, VASP relaxed seven defect structures with PBEsol, and then, with r²SCAN, the best at each charge that the defect held. A relaxation stops, often at its first step in the second functional, once it is predicted to gain under 4 meV more in the first or 8 meV in the second, and that gain is counted. One that runs out of steps may have up to 50 meV left. The size correction (after Kumagai and Oba) uses a static permittivity of 12.3 to 13.0 by axis. Of two sites it is on the one that is lowest at a charge of +2, by 0.41 eV in PBEsol. Its other charges were started only there, and on another site its levels may differ.", "VASP then ran DD-RSH-CAM on three of the defect's structures and on the perfect cell, with the atoms held. Those are the states that were stable in r²SCAN or might become so, and the hybrid hasn't tested any other charge. The valence-band top is the perfect cell's highest level, moved by r²SCAN's step from its k-point to the true top, and the gap of 6.2 eV is DD-RSH-CAM's by our DFT code. DD-RSH-CAM's share of exact exchange falls from 100% at short range to 30% at long range, which is the inverse of the crystal's electronic permittivity, and is half way between at 0.3 Å.", "As the Fermi level rises through the gap, the defect's charge goes from +2 to +1, then 0. (+2/+1) lies 3.37 eV above the valence-band top and 2.87 eV below the conduction-band bottom. (+1/0) lies 3.90 eV above the valence-band top and 2.34 eV below the conduction-band bottom. No negative state was found to be stable in the gap.", "Counting from the valence-band top, the study from r²SCAN's energies, in HSE06's gap of 4.6 eV, has (+2/+1) at 2.23 eV; (+1/0) at 2.72 eV. That puts (+2/+1) 2.33 eV and (+1/0) 1.84 eV below HSE06's conduction-band bottom.", "At a charge of +2, its 5 nearest Mg (at first 2.05 to 2.19 Å away) move about 0.2 Å outwards, and its nearest Cd (at first 2.26 Å away) moves by under 0.05 Å on average. At a charge of +1, with one unpaired electron and 33% of the atoms' spin on one Cd and one O, its 5 nearest Mg (at first 2.05 to 2.19 Å away) move about 0.15 Å outwards, and its nearest Cd (at first 2.26 Å away) moves about 0.2 Å inwards. At a charge of 0, its 5 nearest Mg (at first 2.05 to 2.19 Å away) move about 0.1 Å outwards, and its nearest Cd (at first 2.26 Å away) moves about 0.55 Å inwards.", "No run was made at a negative charge, since the search stops where PBEsol shows no level of the defect's own for more electrons, so such a state isn't ruled out."]}, "run_times": {"this_property": ["Our DFT code, r²SCAN DFPT permittivity and Born charges with their ground state (12 atoms, 100 k-points, further k-points of its own for the field's response): 13 s on 16 vCPUs (AMD EPYC).", "Our DFT code, RPA@r²SCAN dielectric matrix at one q-point with its ground state (12 atoms, 5 k-points, 1,078 empty bands, 150 eV screening cutoff): 12 s on 16 vCPUs (AMD EPYC).", "Our DFT code, DD-RSH-CAM single point (12 atoms, 36 k-points): 20 s on 16 vCPUs (AMD EPYC).", "Our DFT code, DD-RSH-CAM's screened stand-in single point with band energies (12 atoms, 36 k-points, bands at 1 k-point): 21 s on 16 vCPUs (AMD EPYC).", "Our DFT code, r²SCAN single point (12 atoms, 100 k-points): 6 s on 4 vCPUs (AMD EPYC).", "Our DFT code, HSE06 single point with band energies (12 atoms, 36 k-points, bands at 1 k-point): 17 s on 16 vCPUs (AMD EPYC).", "Our DFT code, r²SCAN single point with band energies (12 atoms, 180 k-points, bands at 4 k-points): 9 s on 4 vCPUs (AMD EPYC).", "Our DFT code, r²SCAN DFPT Γ-point phonons, permittivity and Born charges with their ground state (12 atoms, 100 k-points, further k-points of its own for the field's response): 24 s on 16 vCPUs (AMD EPYC).", "pydefect, finite-size charge corrections, 9 runs: 2 to 4 s each on 4 vCPUs, summing to 25 s.", "Its runs, timed or not, include those on the perfect crystal, and the semilocal search for the defect's structures."]}}